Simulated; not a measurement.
{"formula": "C12H18", "space_group": "P-1", "property": "electronic permittivity and Born charges", "method": {"name": "HSE06 perturbation theory, with the ions held, on the structure from r²SCAN+rVV10", "program": "dft", "known_error": "In our tests of HSE06 on 19 crystals without moments, the electronic permittivity was typically 2% from the measured one, and at worst 35% too low, but no tested crystal was molecular or hydrogen-bonded."}, "notes": ["The indices and the reflectance, at normal incidence, hold well below the gap and above the vibrations, and the polarisability is by Clausius and Mossotti's relation. A single permittivity is a mean over directions, and the single index and the reflectance follow from the mean electronic permittivity. The principal indices are listed lowest first, and the birefringence is their spread.", "Tensors have x along a and y in the plane of a and b, and a Born tensor is that of the atom at its site's listed position, with a row for each direction of the field. An element's sites are numbered in the structure's order.", "The structure's stability wasn't tested in HSE06.", "The remaining notes are on the crystal's structure and ground state.", "In a crystal of molecules, the gap in r²SCAN+rVV10 was typically 35 to 45% narrower than by G₀W₀ in our tests."], "values": {"electronic_permittivity": 2.78, "refractive_index": 1.67, "principal_refractive_indices": [1.513, 1.718, 1.756], "birefringence": 0.243, "reflectance_below_the_gap": 0.062, "electronic_polarisability_Å3_per_formula_unit": 20.1, "electronic_permittivity_tensor": [[2.72, -0.39, 0.04], [-0.39, 2.66, 0.05], [0.04, 0.05, 2.95]], "born_charges_e": [{"site": "C1", "mean": 0.0, "tensor": [[-0.19, 0.02, 0.01], [-0.02, -0.12, 0.14], [0.03, 0.11, 0.31]]}, {"site": "C2", "mean": -0.01, "tensor": [[0.12, -0.23, -0.16], [-0.23, 0.02, 0.14], [-0.13, 0.09, -0.19]]}, {"site": "C3", "mean": 0.01, "tensor": [[0.08, 0.05, -0.02], [0.05, 0.05, -0.05], [0, 0, -0.09]]}, {"site": "C4", "mean": -0.02, "tensor": [[0.03, -0.14, 0.19], [-0.15, -0.05, -0.21], [0.17, -0.16, -0.04]]}, {"site": "C5", "mean": -0.02, "tensor": [[-0.04, 0.12, -0.02], [0.07, -0.08, -0.02], [-0.03, -0.08, 0.05]]}, {"site": "C6", "mean": 0.01, "tensor": [[-0.05, 0.05, -0.04], [0.11, 0.03, 0.02], [-0.14, 0.02, 0.04]]}, {"site": "H1", "mean": -0.03, "tensor": [[-0.01, -0.1, 0.1], [-0.09, 0.04, 0.01], [0.16, 0.08, -0.11]]}, {"site": "H2", "mean": 0.01, "tensor": [[0.1, 0.05, 0.01], [0.05, -0.12, -0.01], [0, -0.11, 0.05]]}, {"site": "H3", "mean": 0.01, "tensor": [[0.02, 0.05, 0.06], [0.04, -0.07, -0.06], [0.03, -0.06, 0.08]]}, {"site": "H4", "mean": 0.01, "tensor": [[0.07, 0.02, 0.11], [0.04, 0.05, 0.04], [0.08, 0.1, -0.08]]}, {"site": "H5", "mean": 0.02, "tensor": [[-0.11, 0.03, -0.03], [0.02, 0.12, -0.01], [-0.12, -0.01, 0.04]]}, {"site": "H6", "mean": -0.01, "tensor": [[0.03, 0.03, 0.05], [-0.01, 0.08, 0.08], [0.15, 0.05, -0.13]]}, {"site": "H7", "mean": 0.01, "tensor": [[0.09, 0.06, -0.03], [0.04, -0.08, -0.07], [-0.01, 0, 0.02]]}, {"site": "H8", "mean": 0.01, "tensor": [[-0.06, 0.02, -0.1], [0.07, 0.1, -0.05], [-0.04, -0.02, -0.01]]}, {"site": "H9", "mean": 0.0, "tensor": [[-0.09, -0.02, -0.12], [0.01, 0.03, 0.05], [-0.13, -0.02, 0.05]]}]}, "structure": {"cell": {"a": 5.17, "b": 5.977, "c": 7.946, "alpha": 104.52, "beta": 100.06, "gamma": 101.01}, "sites": [["C", "2i", 0.0669, 0.118, 0.1841], ["C", "2i", 0.1201, 0.8156, 0.9326], ["C", "2i", 0.1518, 0.2557, 0.3798], ["C", "2i", 0.1816, 0.9296, 0.117], ["C", "2i", 0.2626, 0.6276, 0.8615], ["C", "2i", 0.3672, 0.8451, 0.242], ["H", "2i", 0.02, 0.1857, 0.4587], ["H", "2i", 0.1474, 0.4418, 0.3992], ["H", "2i", 0.1644, 0.4509, 0.8672], ["H", "2i", 0.271, 0.6114, 0.723], ["H", "2i", 0.3574, 0.2532, 0.4391], ["H", "2i", 0.324, 0.882, 0.3743], ["H", "2i", 0.3441, 0.6532, 0.1922], ["H", "2i", 0.4712, 0.6727, 0.9389], ["H", "2i", 0.4185, 0.0701, 0.7418]], "relaxed_in": "r²SCAN+rVV10", "starting_structure": "a measured one from the Crystallography Open Database"}, "ground_state": {"method": "r²SCAN+rVV10", "program": "dft", "energy_above_hull_meV_per_atom": 66, "magnetic_order": "none"}, "notes_on_the_results": {"notes": ["The remaining notes are on the crystal's structure and ground state.", "Its volume ends 7% smaller than in the measured structure from which it began. The calculation leaves out thermal and zero-point expansion."]}, "run_times": {"this_property": ["HSE06 single point (30 atoms, 12 k-points): 9 s on 16 vCPUs (Intel Xeon).", "HSE06 DFPT permittivity and Born charges with their ground state (30 atoms, 12 k-points, further k-points of its own for the field's response): 76 s on 16 vCPUs (Intel Xeon).", "Together these used 23 vCPU-minutes."]}}